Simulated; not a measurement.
{"formula": "Pu(OH)2Cl", "space_group": "P2_1/m", "property": "a calculation that gave no result", "of": {"calculation": "an absorption spectrum", "settings": {"gap": "HSE06", "wavelength": 589, "thickness": 500}}, "method": {"name": "an absorption spectrum, for the crystal as relaxed in r²SCAN", "program": "dft"}, "notes": ["The remaining notes are on the crystal's structure and ground state.", "A partly filled 5f shell has several states in r²SCAN, and a calculation can end in one that is up to 0.1 eV per atom above the lowest, with another gap and another ranking of the magnetic orders.", "The ground state's two gaps alone don't show whether spin–orbit coupling has inverted the bands.", "With moments on an open 5f shell, the gap in r²SCAN was typically one to two thirds of HSE06's in our tests, both without spin–orbit coupling, which may narrow them.", "With spin–orbit coupling a gap in r²SCAN is usually too narrow, unless the bands are inverted, so it needn't be nearer the real one than the gap without.", "r²SCAN can choose the wrong magnetic order, or give one to a crystal that really has none."], "caution": "The crystal's structure or ground state is in some doubt; see the notes after the results.", "structure": {"cell": {"a": 6.196, "b": 3.901, "c": 6.851, "beta": 113.57}, "sites": [["Pu", "2e", 0.1835, 0.25, 0.3631], ["O", "2e", 0.0779, 0.25, 0.6647], ["O", "2e", 0.6041, 0.25, 0.425], ["H", "2e", 0.2065, 0.25, 0.8036], ["H", "2e", 0.615, 0.25, 0.2882], ["Cl", "2e", 0.7437, 0.25, 0.9447]], "relaxed_in": "r²SCAN", "starting_structure": "a calculated one from the Open Quantum Materials Database"}, "ground_state": {"method": "r²SCAN", "program": "dft", "energy_above_hull_meV_per_atom": 0, "magnetic_order": "antiferromagnetic", "kind_of_order_is_decided_in_this_method": false}, "notes_on_the_results": {"notes": ["The electrons settled in another state when the spectrum was calculated.", "The remaining notes are on the crystal's structure and ground state.", "The ground state's moments on plutonium are the spins alone, without the orbital moments that spin–orbit coupling brings. The real moments on plutonium, and their order, may be quite different, or they may vanish.", "The magnetic order is undecided, since the lowest states are too close to rank with confidence.", "The gap depends on the order: in r²SCAN and on the same k-points, another state, with a net moment of 5.0 μB per formula unit, has a gap that is 0.12 eV narrower."]}, "run_times": {"this_calculation": ["r²SCAN single point with independent-particle optics (24 atoms, 144 k-points, 116 empty bands, k·p interpolation between the k-points, spin-polarised): 7.5 min on 16 vCPUs (AMD EPYC)."]}}